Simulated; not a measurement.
{"series": "Ions by the loss of X from AlCpX, in the gas", "what_changes": "the ligand X", "about": "These values are gathered from the members' own records, and the series may have further members that aren't given here. A pair of members is compared in the methods that have both. The methods disagree on it if two put it in opposite orders, each by more than any stated margin, and it's otherwise too close to tell if one is within that margin. Signs are counted likewise. A percentage is null where the mean size is within the margin. Agreement between methods doesn't show that they're right.", "quantities": [{"quantity": "the threshold at 0 K of dissociative attachment, with the electron on what is lost, in eV", "methods_and_checks": ["A threshold is the least energy that an electron has to bring for the parts at rest, with no barrier or resonance calculated, and a negative one means that the step gives out energy. Single points in PySCF, in a triple-zeta basis with diffuse functions (quadruple zeta for CCSD(T)), on ωB97X-D3(BJ) structures, with a shared spin–orbit shift and, unless the value is vertical, zero-point energy. A member may never have been made. Each ion has the lowest form that any start reached. Other isomers weren't searched for, and may lie lower. Thresholds of attachment aren't checked against measurements."], "members": [{"member": "e⁻ + AlCpH → AlCp + H⁻ (X = H)", "ωB97M-V": 0.27, "PBE0-D3(BJ)": 0.62, "r²SCAN-D4": 0.71, "B2GP-PLYP-D3(BJ)": 0.6, "CCSD(T)": 0.41}, {"member": "e⁻ + AlCpCl → AlCp + Cl⁻ (X = Cl)", "ωB97M-V": -0.93, "PBE0-D3(BJ)": -0.64, "r²SCAN-D4": -0.5, "B2GP-PLYP-D3(BJ)": -0.77, "CCSD(T)": -0.82}], "agreement": {"margin": 0.05, "all methods": {"on_each_member's_sign": {"agree": 2, "disagree": 0}, "on_each_pair's_order": {"agree": 1, "disagree": 0}}, "PBE0-D3(BJ) against ωB97M-V": {"on_each_member's_sign": {"agree": 2, "disagree": 0}, "on_each_pair's_order": {"agree": 1, "disagree": 0}, "mean_difference": 0.32, "mean_absolute_difference_as_percent_of_the_mean_size": 53.3, "mean_absolute_difference_in_changes_between_members_as_percent_of_their_mean_size": 5.0}, "r²SCAN-D4 against ωB97M-V": {"on_each_member's_sign": {"agree": 2, "disagree": 0}, "on_each_pair's_order": {"agree": 1, "disagree": 0}, "mean_difference": 0.435, "mean_absolute_difference_as_percent_of_the_mean_size": 72.5, "mean_absolute_difference_in_changes_between_members_as_percent_of_their_mean_size": 0.8}, "B2GP-PLYP-D3(BJ) against ωB97M-V": {"on_each_member's_sign": {"agree": 2, "disagree": 0}, "on_each_pair's_order": {"agree": 1, "disagree": 0}, "mean_difference": 0.245, "mean_absolute_difference_as_percent_of_the_mean_size": 40.8, "mean_absolute_difference_in_changes_between_members_as_percent_of_their_mean_size": 14.2}, "CCSD(T) against ωB97M-V": {"on_each_member's_sign": {"agree": 2, "disagree": 0}, "on_each_pair's_order": {"agree": 1, "disagree": 0}, "mean_difference": 0.125, "mean_absolute_difference_as_percent_of_the_mean_size": 20.8, "mean_absolute_difference_in_changes_between_members_as_percent_of_their_mean_size": 2.5}}}, {"quantity": "the threshold at 0 K of dissociative ionisation, in eV", "methods_and_checks": ["A threshold is the least energy that an electron has to bring for the parts at rest, with no barrier or resonance calculated, and a negative one means that the step gives out energy. Single points in PySCF, in a triple-zeta basis with diffuse functions (quadruple zeta for CCSD(T)), on ωB97X-D3(BJ) structures, with a shared spin–orbit shift and, unless the value is vertical, zero-point energy. A member may never have been made. Each ion has the lowest form that any start reached. Other isomers weren't searched for, and may lie lower. The check that follows covers only the members that are marked as within it. On 16 measured thresholds of dissociative ionisation (of halomethanes, three hydrides and three carbonyls), ωB97M-V is off by a mean of 0.25 eV (2.1%), which passes the limit of 3% that was set beforehand, as do its trends."], "members": [{"member": "e⁻ + AlCpH → AlCp⁺ + H + 2 e⁻ (X = H)", "ωB97M-V": 8.73, "PBE0-D3(BJ)": 8.68, "r²SCAN-D4": 8.73, "B2GP-PLYP-D3(BJ)": 8.67, "CCSD(T)": 8.77}, {"member": "e⁻ + AlCpCl → AlCp⁺ + Cl + 2 e⁻ (X = Cl)", "ωB97M-V": 10.34, "PBE0-D3(BJ)": 10.35, "r²SCAN-D4": 10.41, "B2GP-PLYP-D3(BJ)": 10.3, "CCSD(T)": 10.34}], "agreement": {"margin": 0.05, "all methods": {"on_each_member's_sign": {"agree": 2, "disagree": 0}, "on_each_pair's_order": {"agree": 1, "disagree": 0}}, "PBE0-D3(BJ) against ωB97M-V": {"on_each_member's_sign": {"agree": 2, "disagree": 0}, "on_each_pair's_order": {"agree": 1, "disagree": 0}, "mean_difference": -0.02, "mean_absolute_difference_as_percent_of_the_mean_size": 0.3, "mean_absolute_difference_in_changes_between_members_as_percent_of_their_mean_size": 3.7}, "r²SCAN-D4 against ωB97M-V": {"on_each_member's_sign": {"agree": 2, "disagree": 0}, "on_each_pair's_order": {"agree": 1, "disagree": 0}, "mean_difference": 0.035, "mean_absolute_difference_as_percent_of_the_mean_size": 0.4, "mean_absolute_difference_in_changes_between_members_as_percent_of_their_mean_size": 4.3}, "B2GP-PLYP-D3(BJ) against ωB97M-V": {"on_each_member's_sign": {"agree": 2, "disagree": 0}, "on_each_pair's_order": {"agree": 1, "disagree": 0}, "mean_difference": -0.05, "mean_absolute_difference_as_percent_of_the_mean_size": 0.5, "mean_absolute_difference_in_changes_between_members_as_percent_of_their_mean_size": 1.2}, "CCSD(T) against ωB97M-V": {"on_each_member's_sign": {"agree": 2, "disagree": 0}, "on_each_pair's_order": {"agree": 1, "disagree": 0}, "mean_difference": 0.02, "mean_absolute_difference_as_percent_of_the_mean_size": 0.2, "mean_absolute_difference_in_changes_between_members_as_percent_of_their_mean_size": 2.5}}}]}